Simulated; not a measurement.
{"formula": "Rb2S", "space_group": "Fm-3m", "property": "relaxed structure and ground state", "method": {"name": "BEEF-vdW", "program": "VASP 6.6.1", "in_general": "The crystal is relaxed with density functional theory in VASP, a plane-wave PAW code, using BEEF-vdW, a nonlocal van der Waals functional that was trained on molecules, solids and surfaces, with spin. DFT starts from a learned potential's guess (PET-MAD or PET-OMat) where that lies near the starting structure, and from the starting structure too where the guess goes far. A few collinear magnetic orders are tried wherever a moment survives, and the relaxation keeps the starting symmetry unless such an order lowers it. All this is at 0 K, for perfectly ordered crystals, without zero-point energy, spin–orbit coupling or a Hubbard U. VASP gives the energies, forces and stresses, and our own optimiser moves the atoms and the cell, with the stress corrected for the finite cutoff."}, "values": {"volume_Å3_per_atom": 41.15, "density_g_per_cm3": 2.73, "formation_energy_eV_per_atom": -1.067, "band_gap_eV": 1.87, "least_direct_gap_eV": 2.17, "magnetic_order": "none"}, "structure": {"cell": {"a": 7.904}, "sites": [["Rb", "8c", 0.25, 0.25, 0.25], ["S", "4a", 0, 0, 0]], "relaxed_in": "BEEF-vdW", "starting_structure": "a measured one from the Crystallography Open Database", "before_relaxation": {"space_group": "Fm-3m", "cell": {"a": 7.65}, "sites": [["Rb", "8c", 0.25, 0.25, 0.25], ["S", "4a", 0, 0, 0]]}}, "measured": ["Measured at an unlisted temperature: a = 7.650 Å (Wyckoff, Crystal Structures, volume 1, 1963; COD 9009068). The relaxed volume is 10.3% larger."], "notes_on_the_results": {"notes": ["Relaxed Rb₂S: space group Fm-3m, 3 atoms in the primitive cell, 41.15 Å³ per atom, 2.73 g/cm³", "Neighbours: Rb has 4 S at 3.42 Å [RbS₄ tetrahedron]. S has 8 Rb at 3.42 Å [SRb₈ cube]. The shortest Rb–Rb distance is 3.95 Å.", "Formation energy: −1.067 eV per atom, from bcc Rb (space group Im-3m) and orthorhombic S₈ (space group Fddd).", "Magnetism: no moments survive from a start with parallel spins.", "Band gap (BEEF-vdW): 1.87 eV, indirect, from X to Γ. The least direct gap is 2.17 eV, at Γ."]}, "run_times": {"this_calculation": ["VASP, BEEF-vdW single point (3 atoms, 4×4×4 k-mesh, spin-polarised, light settings): 20 s on 16 vCPUs (Intel Xeon).", "The learned potential PET-OMat, finite-difference Hessian to precondition DFT's relaxation, 2 runs (3 atoms): 8 s each on 4 vCPUs (Intel Xeon).", "VASP, BEEF-vdW relaxation, 2 runs (3 atoms, 3 steps): 55 s (4×4×4 k-mesh) and 73 s (6×6×6 k-mesh) on 16 vCPUs.", "VASP, BEEF-vdW single point with band energies (3 atoms, 4×4×4 k-mesh, bands at 38 k-points): 27 s on 16 vCPUs (AMD EPYC).", "Together these used 48 vCPU-minutes."]}}